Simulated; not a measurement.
{"formula": "CaZnF4", "space_group": "Cmc2_1", "property": "Bader charges", "method": {"name": "r²SCAN, with Bader's analysis of the density", "program": "our DFT code", "known_error": "In our tests on over 100 crystals, our DFT code's and VASP's mean charges of an element differed by 0.01 e in the median, and by about 0.3 e at most, in perchlorates, where our DFT code's match a calculation with all the electrons."}, "notes": ["A Bader charge is not an oxidation state: in a salt it's usually smaller, and in an alloy it also counts how the atoms share the space.", "Our own script averages the atoms' charges, and gives any maximum of the density on a bond between two like atoms of a non-metal or metalloid to those atoms.", "The remaining notes are on the crystal's structure and ground state.", "The gap of a halide in r²SCAN is typically 25 to 35% too narrow, by our tests."], "structure": {"cell": {"a": 3.881, "b": 14.765, "c": 5.358}, "sites": [["Ca", "4a", 0, 0.1755, 0], ["Zn", "4a", 0, 0.4172, 0.0588], ["F", "4a", 0, 0.0991, 0.6038], ["F", "4a", 0, 0.2931, 0.2745], ["F", "4a", 0, 0.3305, 0.771], ["F", "4a", 0, 0.4602, 0.4254]], "relaxed_in": "r²SCAN", "starting_structure": "a calculated one from the Alexandria database"}, "values": {"mean_charges_e": {"Ca": 1.72, "Zn": 1.51, "F": -0.81}, "mean_basin_volumes_Å3": {"Ca": 12.3, "Zn": 8.7, "F": 13.9}}, "ground_state": {"method": "r²SCAN", "program": "our DFT code", "energy_above_hull_meV_per_atom": 64, "magnetic_order": "none"}, "notes_on_the_results": {"notes": ["The remaining notes are on the crystal's structure and ground state.", "Another structure of this formula, a measured one (COD 1529060) in space group I4_1/a, lies 52 meV per atom below the crystal."]}, "run_times": {"this_property": ["Our DFT code, r²SCAN single point with Bader charges (12 atoms, 288 k-points): 27 s on 4 vCPUs (Intel Xeon)."]}}